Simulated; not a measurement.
{"step": "SiCl3N(CH3)2* → N(CH3)2* + SiCl3*", "face": "TiSi(210)", "about": "Part of a network of reactions for the thermal atomic layer deposition of TiSi on itself. The slab was cut from the crystal at rev-vdW-DF2's lattice (a = 6.520, b = 3.632, c = 4.994 Å), and is 8.2 Å thick, with its lowest 56% of atoms held and Si outermost. In rev-vdW-DF2 it had the lowest surface energy of 38 endings of 9 low-index faces that aren't polar, each in its smallest cell, at chemical potentials midway between those of the film's equilibria with its two neighbouring solids. In rev-vdW-DF2's tests of this slab with Cl, CO and an adatom, a finer k-mesh than the energies' moved an energy of adsorption by up to 0.005 eV (0.3%), a wider cell (where the site was the same) by 0.006 eV (0.4%), and more held layers by 0.03 eV (1.6%), where the percentages are of those energies' mean size.", "method": "Plane-wave PAW DFT in our DFT code. rev-vdW-DF2 made the structures and vibrations, from starts that learned potentials proposed, and r²SCAN+rVV10, optB88-vdW and RPBE are single points on those structures. optB88-vdW is close kin to rev-vdW-DF2, so their agreement shows little, and RPBE has no dispersion, so it binds large fragments too weakly. A star marks what is adsorbed. Each fragment is alone in its cell on a clean face, where a film that grows is crowded and rough. Energies are electronic, with no zero-point energy unless they say so. The slab is Ti32Si32, with its lowest 36 atoms held, in a cell of 0.97 nm² by 27.5 Å, with a dipole correction. Its k-mesh is 2×2 shifted for structures and 3×3 shifted for energies, which are extrapolated from a Gaussian smearing of 0.2 eV. Each energy had a search for lower electronic states. rev-vdW-DF2's also tested for a magnet, and the other methods have spin only where it found one. Wavenumbers are with the slab held still, so by the reduced mass the stretch of a bond to one of its atoms is too low, by up to about half where that atom is much the lighter. Reactants and products are each at their lowest found, and apart, from runs that aren't among those timed here. For a metal complex that any cycle doses, a whole silane, H2, O2, O3 and N2O, that is only among the forms in which it lands from the gas. Free molecules and solids were relaxed in rev-vdW-DF2 too, in cells and meshes of their own, and each method has one cutoff for them and the slab. Atoms count as bonded within 1.22 times the sum of their covalent radii plus 0.1 Å, and hollows of different stacking aren't told apart.", "search": "The learned potential PET-MAD began 36 scans and 80 guesses with the bonds half made, and refined the lowest. Another learned potential climbed from 32 copies of the lowest tops. DFT tried 2 of the lowest paths, and a lower one may exist. Moves between sites and conformers are taken to be faster than the step. One calculator jumped between all these structures, which is the likely cause of any warning on its trajectory's energy.", "known_errors": ["Against 15 barriers of small molecules on Ru, Rh, Ir and NiAl, derived from measurements (three are those of functionals that match molecular beams, one of them RPBE), the mean absolute error was 0.41 eV (46% of the mean size) in rev-vdW-DF2, 0.50 (55%) in r²SCAN+rVV10, 0.35 (39%) in optB88-vdW and 0.16 (18%) in RPBE. On average rev-vdW-DF2 put the 7 from the gas 0.56 eV (77%) too low, the 5 splittings on the surface 0.29 eV (31%) too low and the 3 recombinations 0.28 eV (22%) too high. In rev-vdW-DF2, 29 differences between them of over 0.2 eV (0.87 on average) were 58% off, and 86% had the right sign. So rev-vdW-DF2 missed our pass mark (0.2 eV and 25%, with differences under 50% off and 85% right in sign). RPBE met it. Trends between faces are barely tested. No measured case had a halogen, a precursor or a large ligand, or was on Mo or a silicide.", "A random 162 steps were searched again on PET-MAD alone, about three times as hard and from another seed. In rev-vdW-DF2 its top was over 0.1 eV lower (about 14% of a typical barrier) in 24, and that much higher in 11. Only 10 of the lower ones were converged saddles that lead to the products, and those were at most 0.5 eV lower.", "As a test of the program alone, VASP made r²SCAN+rVV10 single points on the same structures for 1099 steps of smaller fragments without spin. Its barriers differed from our DFT code's by a mean 0.004 eV (0.6% of their mean size), and by at most 0.03."], "outcome": "On the lowest proposed path DFT couldn't converge this step's saddle, so the barrier is only an estimate, which may be too high or too low. The top is no stationary point: DFT relaxed it with its reacting coordinates held where PET-MAD's path was highest, and with springs on any other bond within the adsorbate that was about to part. Its distances from the slab were held too, as a first relaxation slid away from that point or was otherwise unsound. ", "reaction_energy_eV": {"rev-vdW-DF2": -1.0, "r²SCAN+rVV10": -0.8, "optB88-vdW": -0.9, "RPBE": -0.51, "range": "0.49 eV, 61% of their mean size (0.20 eV without RPBE)", "signs": "agree"}, "in_rev-vdW-DF2": {"apart": {"SiCl3N(CH3)2*": "Cl to 1 Ti", "N(CH3)2*": "N to 1 Si and 1 Ti", "SiCl3*": "Cl to 1 Ti (×2); Si to 1 Ti"}, "at_the_top": {"bonds_to_the_slab_Å": {"N5–Si(s)": [2.12], "Cl12–Ti(s)": [2.63]}, "own_bonds_Å": {"C1–N5": 1.48, "N5–C6": 1.48, "N5–Si10": 1.97, "Si10–Cl11": 2.03, "Si10–Cl12": 2.07, "Si10–Cl13": 2.06}, "bader_charge_e": -0.24, "bader_charges_e": {"C1": 0.27, "N5": -1.42, "C6": 0.28, "Si10": 2.73, "Cl11": -0.76, "Cl12": -0.77, "Cl13": -0.73}, "work_function_eV": {"clean": 4.59, "with_it": 3.62}, "d_band_centre_of_the_bonded_atoms_when_clean_eV": 0.99, "largest_move_of_a_slab_atom_Å": 0.19, "wavenumbers_cm-1": "38i 41 50 54 65 89 117 146 155 182 189 202 240 254 265 290 396 404 474 543 599 842 1008 1063 1111 1126 1189 1381 1402 1409 1423 1430 1445 2896 2915 2964 2985 3003 3018", "structure_Å": "C1 0.00 0.00 2.69; H2 0.08 -0.04 3.78; H3 -0.69 -0.78 2.33; H4 0.98 -0.20 2.23; N5 -0.46 1.33 2.23; C6 0.45 2.40 2.69; H7 1.46 2.22 2.27; H8 0.53 2.41 3.79; H9 0.11 3.38 2.33; Si10 -2.30 1.67 2.85; Cl11 -2.88 3.59 2.52; Cl12 -3.65 0.21 2.27; Cl13 -2.15 1.42 4.89; Si(s) -0.99 1.29 0.18; Ti(s) -3.31 0.30 -0.33"}}, "notes": ["SiCl3N(CH3)2* is taken as it lands from the gas, with no full bond from its Si to the slab. A form with one may be much lower, and may be the one in which it lands on another face.", "In RPBE the reactant lies above the free molecule at this structure, so that method's rates here mean little."], "run_times": ["a search for a fragment's poses with the learned potential PET-MAD (77 atoms): 629 s on 16 vCPUs (AMD EPYC).", "a search for a step's saddles with the learned potential PET-MAD (77 atoms): 2,375 s on 16 vCPUs (AMD EPYC).", "rev-vdW-DF2 search for a saddle and its ends in our DFT code, with the learned potential PET-MAD choosing the steps (77 atoms): 4,039 s on 16 vCPUs (AMD EPYC).", "rev-vdW-DF2 relaxation of a slab in our DFT code (64 atoms): 52 s on 16 vCPUs (Intel Xeon).", "rev-vdW-DF2 single point on a slab in our DFT code, with a search for lower electronic states, 3 runs (64 to 77 atoms): 33 to 524 s each on 16 vCPUs (AMD EPYC, Intel Xeon).", "r²SCAN+rVV10 single point on a slab in our DFT code, with a search for lower electronic states, 2 runs (64 to 77 atoms): 89 to 160 s each on 16 vCPUs (AMD EPYC, Intel Xeon).", "optB88-vdW single point on a slab in our DFT code, with a search for lower electronic states, 2 runs (64 to 77 atoms): 28 to 43 s each on 16 vCPUs (AMD EPYC, Intel Xeon).", "RPBE single point on a slab in our DFT code, with a search for lower electronic states, 2 runs (64 to 77 atoms): 33 to 49 s each on 16 vCPUs (AMD EPYC).", "searches for saddles and their ends with a learned potential, and not DFT (77 atoms): 22 s on one shared H100.", "rev-vdW-DF2 relaxation of a held top in our DFT code, with the learned potential PET-MAD choosing the steps (77 atoms): 63 s on 16 vCPUs (AMD EPYC).", "rev-vdW-DF2 force constants of an adsorbate by finite differences in our DFT code, 3 runs (77 atoms): 299 to 601 s each on 16 vCPUs (AMD EPYC, Intel Xeon)."]}